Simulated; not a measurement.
{"formula": "V2MnPd6", "space_group": "C2/m", "property": "magnetocrystalline anisotropy and orbital moments", "method": {"name": "r²SCAN with spin–orbit coupling, in the projected form, by second variation, summed by tetrahedra, without the spins' canting", "program": "dft", "known_error": "On 20 ferromagnetic metals in our tests, given their measured structures and orders, it had the measured easy direction for 16 and the anisotropy constant within a factor of two for 10, but another order can reverse its sign. r²SCAN has no unique form for spins that can tilt. On 60 random magnets with small cells, in the DFT code but with smearing, older PAW data and coarser k-meshes, the spin–orbit part in its multicollinear form, which we trust less, differed from the projected form's by a median of 21%, and had the other sign for 6."}, "notes": ["The anisotropy is for 0 K, and includes the dipolar energy. We haven't tested the orbital moments against measurements.", "An element's sites are numbered as they come in the structure.", "The remaining notes are on the crystal's structure and ground state.", "r²SCAN can give a metal moments that are too large, or that the real one lacks, and can choose the wrong order."], "caution": "Some of these results are doubtful; see the notes after them.", "structure": {"cell": {"a": 8.623, "b": 3.932, "c": 8.177, "beta": 107.29}, "sites": [["V", "4i", 0.3252, 0, 0.7698], ["Mn", "2a", 0, 0, 0], ["Pd", "4i", 0.0013, 0, 0.3241], ["Pd", "4i", 0.3345, 0, 0.446], ["Pd", "4i", 0.3363, 0, 0.1043]], "relaxed_in": "r²SCAN", "starting_structure": "a calculated one from the Alexandria database"}, "values": {"anisotropy_constant_MJ_per_m3": 0.17, "anisotropy_energy_meV_per_magnetic_atom": 0.047, "easy_axis": "[1 0 −0.23]", "hard_axis": "[0.46 0 1]", "direction_is_clear_of_the_k_point_error": true, "orbital_moments_μB": {"spins along [1 0 −0.23]": {"V": 0.01, "Mn": 0.014, "Pd1": 0.008, "Pd2": 0.021, "Pd3": 0.018}, "spins along b": {"V": 0.006, "Mn": 0.014, "Pd1": 0.012, "Pd2": 0.014, "Pd3": 0.018}}}, "ground_state": {"method": "r²SCAN", "program": "dft", "energy_above_hull_meV_per_atom": 68, "magnetic_order": "ferrimagnetic"}, "notes_on_the_results": {"notes": ["In the calculated order, spins are opposed in all of the Mn–V pairs at 2.83 Å and in all at 3.81 Å. The real crystal's pattern can be another.", "Spin–orbit coupling is added to the collinear state by second variation. In r²SCAN the spin moments within atomic spheres are V 1.96, Mn −3.95, Pd1 −0.09, Pd2 −0.05, Pd3 −0.13 μB. The magnetic atoms are taken to be those of V and Mn.", "The easiest direction is [1 0 −0.23]. Spins along b cost 0.047 meV per magnetic atom more, and along [0.46 0 1], the hardest, 0.232. The barrier between the first two is K = 0.170 MJ/m³, to within about 0.013 from the k-points and how they are summed.", "In meV per magnetic atom, the energy along b less that along [1 0 −0.23] is made of +0.0288 from spin–orbit coupling in second variation with smearing, +0.0022 from removing the smearing and +0.0158 from the dipolar fields between the atoms (without a sample's shape). Half the change in each element's spin–orbit energy is V −0.0431, Mn −0.0310, Pd +0.1036. That splits what two elements cause together equally between them, and would add up to the first part if second order were exact.", "Orbital moments are means over a site's atoms, projected on orthogonalised (Löwdin) atomic orbitals, in second variation, and positive where parallel to the atom's spin.", "The elements' parts nearly cancel, so second variation may be far off a self-consistent result.", "The dipolar part is summed over the spin density of the run without spin–orbit coupling. It leaves out each atom's field on itself, taking an atom to be all the points that lie nearest to it. With touching spheres as the atoms, it would be +0.0168 meV per magnetic atom, in place of +0.0158.", "In its projected form, r²SCAN sees the spin density only along the direction that is being tested, so a tilt of the spins away from that direction has no exchange field. Symmetry lets the spins cant when they lie along some of these directions. The projected form leaves out the energy of that canting, which can exceed the whole anisotropy, and reverse its sign.", "The finest k-mesh has 2,400 points. The directions' energies are summed on it by tetrahedra, which have no smearing but converge more slowly with the k-mesh. The density, the spin and orbital moments and the elements' shares have a Gaussian smearing of 0.1 eV. The PAW data and the cutoff, of 528 eV, are the defaults of the DFT code."]}, "run_times": {"this_property": ["r²SCAN single point (9 atoms, 300 k-points, spin-polarised): 19 s on 8 vCPUs (Intel Xeon).", "NumPy and SciPy, dipolar sum over the spin density: 3 s on 8 vCPUs (Intel Xeon).", "r²SCAN single point with force-theorem magnetic anisotropy, continued from the converged state, 2 runs (9 atoms, 300 k-points, spin-polarised): 43 s and 2.8 min (2,400-point k-mesh for the non-self-consistent bands) on 8 vCPUs (Intel Xeon).", "Together these used 31 vCPU-minutes."]}}